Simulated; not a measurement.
{"step": "SiHOC(CH3)(CHC(CH3)(O))* → SiOC(CH3)(CHC(CH3)(O))* + H*", "face": "MnP-type RhSi(011)", "about": "Part of a network of reactions for the thermal atomic layer deposition of RhSi on itself. The slab was cut from the crystal at rev-vdW-DF2's lattice (a = 5.570, b = 3.107, c = 6.393 Å), and is 7.0 Å thick, with its lowest 50% of atoms held and Si outermost. In rev-vdW-DF2 it had the lowest surface energy of 38 endings of 9 low-index faces that aren't polar, each in its smallest cell, at chemical potentials midway between those of the film's equilibria with its two neighbouring solids. In rev-vdW-DF2's tests of this slab with Cl, CO and an adatom, a finer k-mesh than the energies' moved an energy of adsorption by up to 0.02 eV (1.2%), and more held layers by 0.05 eV (3.8%), where the percentages are of those energies' mean size. The film is taken to be this form of the crystal, though it may grow in another, or be amorphous.", "method": "Plane-wave PAW DFT in our DFT code. rev-vdW-DF2 made the structures and vibrations, from starts that learned potentials proposed, and r²SCAN+rVV10, optB88-vdW and RPBE are single points on those structures. optB88-vdW is close kin to rev-vdW-DF2, so their agreement shows little, and RPBE has no dispersion, so it binds large fragments too weakly. A star marks what is adsorbed. Each fragment is alone in its cell on a clean face, where a film that grows is crowded and rough. Energies are electronic, with no zero-point energy unless they say so. The slab is Rh48Si48, with its lowest 48 atoms held, in a cell of 1.58 nm² by 25 Å, with a dipole correction. Its k-mesh is 2×2 shifted for structures and 2×2 shifted for energies, which are extrapolated from a Gaussian smearing of 0.2 eV. Each energy had a search for lower electronic states. rev-vdW-DF2's also tested for a magnet, and the other methods have spin only where it found one. Wavenumbers are with the slab held still, so by the reduced mass the stretch of a bond to one of its atoms is too low, by up to about half where that atom is much the lighter. Reactants and products are each at their lowest found, and apart, from runs that aren't among those timed here. Atoms count as bonded within 1.22 times the sum of their covalent radii plus 0.1 Å, and hollows of different stacking aren't told apart.", "search": "The learned potential PET-MAD began 18 scans and 40 guesses with the bonds half made, and refined the lowest, which it also tried at 24 other places. Another learned potential climbed from 32 copies of the lowest tops. DFT tried 4 of the lowest paths, and a lower one may exist. Moves between sites and conformers are taken to be faster than the step. One calculator jumped between all these structures, which is the likely cause of any warning on its trajectory's energy.", "known_errors": ["Against 15 barriers of small molecules on Ru, Rh, Ir and NiAl, derived from measurements (three are those of functionals that match molecular beams, one of them RPBE), the mean absolute error was 0.41 eV (46% of the mean size) in rev-vdW-DF2, 0.50 (55%) in r²SCAN+rVV10, 0.35 (39%) in optB88-vdW and 0.16 (18%) in RPBE. On average rev-vdW-DF2 put the 7 from the gas 0.56 eV (77%) too low, the 5 splittings on the surface 0.29 eV (31%) too low and the 3 recombinations 0.28 eV (22%) too high. In rev-vdW-DF2, 29 differences between them of over 0.2 eV (0.87 on average) were 58% off, and 86% had the right sign. So rev-vdW-DF2 missed our pass mark (0.2 eV and 25%, with differences under 50% off and 85% right in sign). RPBE met it. Trends between faces are barely tested. No measured case had a halogen, a precursor or a large ligand, or was on Mo or a silicide.", "A random 162 steps were searched again on PET-MAD alone, about three times as hard and from another seed. In rev-vdW-DF2 its top was over 0.1 eV lower (about 14% of a typical barrier) in 24, and that much higher in 11. Only 10 of the lower ones were converged saddles that lead to the products, and those were at most 0.5 eV lower.", "As a test of the program alone, VASP made r²SCAN+rVV10 single points on the same structures for 1099 steps of smaller fragments without spin. Its barriers differed from our DFT code's by a mean 0.004 eV (0.6% of their mean size), and by at most 0.03."], "outcome": "The top is a saddle that was converged on DFT's forces, with a negative curvature along its mode. DFT relaxations from its two sides gave the structures before and after it. Those could stop at 0.05 eV/Å, so either may be a shelf and no true minimum.", "top_above_the_reactants_eV": {"rev-vdW-DF2": 0.82, "r²SCAN+rVV10": 0.96, "optB88-vdW": 0.87, "RPBE": 0.71, "range": "0.25 eV, 30% of their mean size (0.14 eV without RPBE)"}, "reaction_energy_eV": {"rev-vdW-DF2": 0.57, "r²SCAN+rVV10": 0.61, "optB88-vdW": 0.55, "RPBE": 0.53, "range": "0.08 eV, 14% of their mean size (0.06 eV without RPBE)", "signs": "agree"}, "rates": {"about": "By transition-state theory, at kT/h over the highest in free energy of the top and the two sides, with no tunnelling, diffusion or count of equivalent paths. Where two fragments meet, a constant is per site, and is to be multiplied by both coverages. The adsorbate's atoms vibrate harmonically on a rigid slab, with imaginary modes and those under 50 cm⁻¹ raised to that, which understates the entropy of what is loosely bound.", "°C": [200, 300, 400], "forward": {"rev-vdW-DF2_zero_point_change_to_the_top_eV": -0.11, "rev-vdW-DF2_prefactor_over_the_top_at_300_°C_per_s": "1.3e+13", "log10_rate_constant_per_s": {"rev-vdW-DF2": [5.5, 6.9, 7.9], "r²SCAN+rVV10": [3.9, 5.6, 6.8], "optB88-vdW": [5.0, 6.4, 7.5], "RPBE": [6.6, 7.8, 8.7], "range": [2.7, 2.2, 1.9], "range_without_RPBE": [1.6, 1.3, 1.1]}}, "backward": {"rev-vdW-DF2_zero_point_change_to_the_top_eV": -0.08, "rev-vdW-DF2_prefactor_over_the_top_at_300_°C_per_s": "6.8e+12", "log10_rate_constant_per_s": {"rev-vdW-DF2": [11.0, 11.4, 11.7], "r²SCAN+rVV10": [9.9, 10.4, 10.8], "optB88-vdW": [10.2, 10.7, 11.1], "RPBE": [11.7, 11.9, 12.1], "range": [1.8, 1.5, 1.3], "range_without_RPBE": [1.1, 1.0, 0.9]}}}, "in_rev-vdW-DF2": {"apart": {"SiHOC(CH3)(CHC(CH3)(O))*": "O to 1 Si; C to 1 Si; Si to 2 Rh", "SiOC(CH3)(CHC(CH3)(O))*": "O to 1 Si; C to 1 Si; Si to 2 Rh and 1 Si", "H*": "H to 1 Si"}, "along_the_path": {"before": {"eV_against_the_top_on_the_structures_mesh": -0.1, "parting_Si15–H16_Å": 1.65, "bonded": "O to 1 Si; C to 1 Si; Si to 3 Rh and 2 Si; H to 1 Rh"}, "top": {"eV_against_the_top_on_the_structures_mesh": 0.0, "parting_Si15–H16_Å": 2.04, "bonded": "O to 1 Si; C to 1 Si; Si to 3 Rh and 2 Si; H to 1 Rh"}, "after": {"eV_against_the_top_on_the_structures_mesh": -0.04, "parting_Si15–H16_Å": 2.55, "bonded": "O to 1 Si; C to 1 Si; Si to 3 Rh and 2 Si; H to 2 Rh"}}, "at_the_top": {"bonds_to_the_slab_Å": {"O6–Si(s)": [1.69], "C9–Si(s)": [2.0], "Si15–Rh(s)": [2.3, 2.59, 2.61], "Si15–Si(s)": [2.77, 2.83], "H16–Rh(s)": [1.75]}, "own_bonds_Å": {"C1–C5": 1.5, "C5–O6": 1.39, "C5–C7": 1.35, "C7–C9": 1.5, "C9–C10": 1.52, "C9–O14": 1.47, "O14–Si15": 1.66}, "bader_charge_e": -0.94, "bader_charges_e": {"C1": 0.03, "C5": 0.48, "O6": -1.35, "C7": -0.04, "C9": -0.11, "C10": 0.03, "O14": -1.29, "Si15": 1.4}, "work_function_eV": {"clean": 4.84, "with_it": 4.75}, "d_band_centre_of_the_bonded_atoms_when_clean_eV": -2.07, "largest_move_of_a_slab_atom_Å": 0.31, "wavenumbers_cm-1": "486i 63 91 112 131 180 192 202 221 241 256 270 303 337 355 419 493 503 558 621 648 702 797 835 867 933 1007 1016 1023 1069 1151 1154 1299 1306 1352 1357 1410 1421 1428 1436 1608 2898 2932 2972 3002 3013 3033 3062", "structure_Å": "C1 0.00 0.00 3.05; H2 -0.47 0.84 3.59; H3 0.09 -0.86 3.73; H4 -0.66 -0.31 2.22; C5 1.35 0.36 2.52; O6 1.99 -0.70 1.91; C7 1.89 1.60 2.64; H8 1.25 2.34 3.13; C9 3.23 2.13 2.23; C10 3.64 3.32 3.09; H11 3.71 3.02 4.15; H12 4.61 3.71 2.77; H13 2.90 4.14 3.00; O14 4.27 1.11 2.38; Si15 5.10 0.66 1.02; H16 6.60 1.99 0.68; Si(s) 1.88 -0.76 0.23; Si(s) 3.16 2.59 0.29; Si(s) 6.14 0.73 -1.54; Rh(s) 3.80 0.40 -0.87; Rh(s) 5.50 2.80 -0.41; Rh(s) 5.88 -1.42 -0.32"}}, "run_times": ["a search for a fragment's poses with the learned potential PET-MAD (112 atoms): 1,032 s on 16 vCPUs (AMD EPYC).", "a search for a step's saddles with the learned potential PET-MAD (112 atoms): 1,364 s on 16 vCPUs (Intel Xeon).", "rev-vdW-DF2 search for a saddle and its ends in our DFT code, with the learned potential PET-MAD choosing the steps, 2 runs (112 atoms): 387 to 985 s each on 16 vCPUs (AMD EPYC).", "rev-vdW-DF2 relaxation of a slab in our DFT code (96 atoms): 34 s on 16 vCPUs (AMD EPYC).", "rev-vdW-DF2 single point on a slab in our DFT code, with a search for lower electronic states, 3 runs (96 to 112 atoms): 30 to 267 s each on 16 vCPUs (AMD EPYC).", "r²SCAN+rVV10 single point on a slab in our DFT code, with a search for lower electronic states, 2 runs (96 to 112 atoms): 138 to 192 s each on 16 vCPUs (AMD EPYC).", "optB88-vdW single point on a slab in our DFT code, with a search for lower electronic states, 2 runs (96 to 112 atoms): 26 to 48 s each on 16 vCPUs (AMD EPYC).", "RPBE single point on a slab in our DFT code, with a search for lower electronic states, 2 runs (96 to 112 atoms): 19 to 27 s each on 16 vCPUs (AMD EPYC).", "searches for saddles and their ends with a learned potential, and not DFT (112 atoms): 37 s on one shared H100.", "rev-vdW-DF2 force constants of an adsorbate by finite differences in our DFT code, 3 runs (112 atoms): 529 to 2,998 s each on 16 vCPUs (AMD EPYC, Intel Xeon)."]}